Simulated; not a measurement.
{"formula": "Zr2Ga2Al", "space_group": "P4/mbm", "property": "orbital make-up of the electronic states", "method": {"name": "r²SCAN, with Löwdin's projections of the states", "program": "our DFT code", "known_error": "In our tests on 61 crystals, our DFT code and VASP agreed within 0.05 eV on a centre and 1 point on a share nine times in ten, but another choice of orbitals often changes a share by 10 to 60% of itself, and typically moves a centre by 0.1 eV, or by 0.3 for an early metal's d and 0.7 for a metal's p."}, "notes": ["Our DFT code projects the states on free atoms' orbitals, made orthogonal by Löwdin's method, and our own script averages over energy, so counts and shares are approximate.", "A shell's centre is the mean energy of the middle 80% of its filled states, over all its element's atoms, and its marks are the means around their 10% and 90% points. Its count includes its share of the bonds, so a formally empty shell has one too.", "Energies are from the Fermi level, and states are counted down to −17 eV. A shell may have gaps between its marks, so its centre is a mean and needn't be a level. Weight in a distant band can pull a mark far out, and the centre too.", "Densities of states are of both spins, and are converged to about 5%, except beside narrow peaks and in dips. Those at the Fermi level are averaged over about 0.1 eV, so beside a steep edge they take in its tail.", "The rest of the states lies in shells that aren't named, such as most elements' outer s, or in no orbital, as between the atoms. Most metals' empty p shells aren't projected on, so their neighbours' counts and shares take in part of that weight."], "caution": "The crystal's structure or ground state is in some doubt; see the notes after the results.", "structure": {"cell": {"a": 6.72, "c": 4.049}, "sites": [["Zr", "4g", 0.177, 0.677, 0], ["Ga", "4h", 0.3721, 0.8721, 0.5], ["Al", "2b", 0, 0, 0.5]], "relaxed_in": "r²SCAN", "starting_structure": "a calculated one from the Alexandria database"}, "values": {"filled_shells": {"Zr 4d": {"electrons_per_atom": 3.1, "centre_eV": -2.22, "lower_mark_eV": -6.0, "upper_mark_eV": -0.5}, "Ga 4s": {"electrons_per_atom": 1.0, "centre_eV": -7.41, "lower_mark_eV": -9.6, "upper_mark_eV": -3.6}, "Ga 4p": {"electrons_per_atom": 2.4, "centre_eV": -3.22, "lower_mark_eV": -7.2, "upper_mark_eV": -1.1}, "Al 3p": {"electrons_per_atom": 2.2, "centre_eV": -3.53, "lower_mark_eV": -7.9, "upper_mark_eV": -1.4}}, "states_at_the_fermi_level_per_eV_per_atom": 0.31, "mean_states_per_eV_per_atom_in_ranges_from_the_fermi_level": {"−1.5 to 0 eV": 0.42, "−0.3 to 0 eV": 0.27, "0 to 0.3 eV": 0.49, "0 to 1.5 eV": 0.6}, "shares_at_the_fermi_level_percent": {"Zr 4d": 77, "Ga 4p": 12, "Al 3p": 5, "the rest": 6}, "states_at_the_fermi_level_per_eV_per_atom_of_its_element": {"Zr 4d": 0.6, "Ga 4s": 0.004, "Ga 4p": 0.096, "Al 3p": 0.082}}, "ground_state": {"method": "r²SCAN", "program": "our DFT code", "energy_above_hull_meV_per_atom": 39, "magnetic_order": "none"}, "notes_on_the_results": {"notes": ["Within 1.5 eV of the Fermi level the density of states, per eV and atom and averaged over about 0.1 eV, is highest (1.14) at +0.90 eV. It stays above half of that from +0.23 to +1.08 eV. Within 1.5 eV of the Fermi level it is lowest (0.22) at +1.35 eV.", "The remaining notes are on the crystal's structure and ground state.", "The crystal lies 39 meV per atom above another structure of this formula, one built by analogy with a form of Hf₂Ga₂Al, in space group Fdd2."]}, "run_times": {"this_property": ["Our DFT code, r²SCAN single point with density of states (10 atoms, 324 k-points, 1,600-point k-mesh for the density of states): 19 s on 16 vCPUs (Intel Xeon)."]}}